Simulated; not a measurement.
{"formula": "BaGe2", "space_group": "I4_1/amd", "property": "relaxed structure and ground state", "method": {"name": "LDA", "program": "dft", "in_general": "The crystal is relaxed with density functional theory in a plane-wave PAW code, using LDA, the local density approximation, with spin. DFT starts from a learned potential's guess (PET-MAD or PET-OMat) where that lies near the starting structure, and from the starting structure too where the guess goes far. A few collinear magnetic orders are tried wherever a moment survives, and the relaxation keeps the starting symmetry unless such an order lowers it. All this is at 0 K, for perfectly ordered crystals, without zero-point energy, spin–orbit coupling, a Hubbard U or long-range dispersion forces.", "caveats": ["Its PAW files were made for PBE, and in tests two programs' LDA formation energies typically differed by 0.01 eV per atom, and by 0.02 in oxides."]}, "structure": {"origin_choice": 2, "cell": {"a": 4.668, "c": 14.444}, "sites": [["Ba", "4a", 0, 0.75, 0.125], ["Ge", "8e", 0, 0.25, 0.2911]], "relaxed_in": "LDA", "starting_structure": "a measured one from the Crystallography Open Database", "before_relaxation": {"space_group": "I4_1/amd", "origin_choice": 2, "cell": {"a": 4.769, "c": 14.737}, "sites": [["Ba", "4a", 0, 0.75, 0.125], ["Ge", "8e", 0, 0.25, 0.2918]]}}, "values": {"volume_Å3_per_atom": 26.23, "density_g_per_cm3": 5.96, "formation_energy_eV_per_atom": -0.583, "band_gap_eV": 0.0, "magnetic_order": "none"}, "measured": ["Measured at an unlisted temperature: a = 4.769 Å and c = 14.737 Å (Zeitschrift für Naturforschung B 35, 397, 1980; COD 7221343). That crystal was made under high pressure. The relaxed volume is 6.1% smaller. In the measured cell, the relaxed fractional coordinates put every atom within 0.01 Å of its measured place."], "notes_on_the_results": {"notes": ["Relaxed BaGe₂: space group I4_1/amd, 6 atoms in the primitive cell, 26.23 Å³ per atom, 5.96 g/cm³", "Neighbours: Ba has 12 Ge (4 at 3.35 and 8 at 3.52 Å). Ge has 3 Ge (1 at 2.42 and 2 at 2.62 Å) and 6 Ba (2 at 3.35 and 4 at 3.52 Å).", "Formation energy: −0.583 eV per atom, from bcc Ba (space group Im-3m) and Ge (space group Fd-3m).", "Magnetism: no moments survive from a start with parallel spins.", "Band gap (LDA): none, so it is a metal. The density of states at the Fermi level, averaged over about 0.1 eV, is 0.36 per eV per atom."]}, "run_times": {"this_calculation": ["LDA single point, 4 runs (6 atoms): from 4 s (243 k-points, light settings) to 9 s (576 k-points) on 4 vCPUs (AMD EPYC), summing to 23 s.", "LDA relaxation (6 atoms, 243 k-points, 5 steps): 9 s on 4 vCPUs (AMD EPYC).", "LDA single point with band energies (6 atoms, 288 k-points, bands at 153 k-points): 9 s on 4 vCPUs (AMD EPYC).", "Together these used 2.7 vCPU-minutes."]}}